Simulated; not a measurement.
{"formula": "Tl3DySc2S6", "space_group": "C2/m", "property": "effective masses", "method": {"name": "r²SCAN without spin–orbit coupling or phonons, as the bare bands' conductivity masses, averaged over each edge's carriers at 300 K", "program": "Our DFT code and BoltzTraP2 26.3.1", "known_error": "We have no test with 4f electrons in the core, and in our tests against HSE06 with spin–orbit coupling, r²SCAN's mean masses were 8% off for the electrons of 12 semiconductors and 13% off for the holes of nine, which were mostly too light."}, "notes": ["A carrier's mass is the harmonic mean over directions.", "The distance to the next band is the least at one k-point, among the states within 0.1 eV of the edge.", "Spin–orbit coupling on its heavy atoms can change the masses markedly.", "Real 4f levels, which are left out, can lie within the gap, and then take the place of a band edge.", "Coordinates of k are in the reciprocal axes of the conventional cell.", "The remaining notes are on the crystal's structure and ground state.", "Dy is calculated as trivalent, with its 4f electrons held in the core, so their moment and levels are left out. Its PAW file is pslibrary's, regenerated with an added f projector that was set by agreement with VASP.", "The gap in r²SCAN is typically 20 to 30% too narrow, by our tests.", "With spin–orbit coupling a gap in r²SCAN is usually too narrow, so it needn't be nearer the real one than the gap without.", "The ground state's values with spin–orbit coupling are our DFT code's without it, plus the changes that VASP finds in r²SCAN, since our DFT code can't add it with our PAW files that hold 4f electrons in the core."], "caution": "The crystal's structure or ground state is in some doubt; see the notes after the results.", "values": {"electron_mass_mₑ": 0.9, "electron_masses_by_direction_mₑ": {"at 21° from [101]": 0.83, "at 12° from [10−1]": 0.88, "along b": 1.0}, "electron_density_of_states_mass_mₑ": 1.4, "effective_density_of_conduction_states_at_300_K_per_cm3": 4.2e+19, "conduction_bottom_at": "zone-boundary point k = (0, 1, 0)", "distance_to_the_next_conduction_band_eV": 0.21, "hole_mass_mₑ": 0.37, "hole_masses_by_direction_mₑ": {"normal to the ab plane": 0.18, "along a": 0.73, "along b": 0.73}, "hole_density_of_states_mass_mₑ": 0.45, "effective_density_of_valence_states_at_300_K_per_cm3": 7.6e+18, "valence_top_at": "zone-boundary point k = (0, 0, 0.5)", "distance_to_the_next_valence_band_eV": 0.92}, "structure": {"cell": {"a": 6.701, "b": 11.6, "c": 7.808, "beta": 106.65}, "sites": [["Tl", "2a", 0, 0, 0], ["Tl", "4g", 0, 0.3358, 0], ["Dy", "2d", 0, 0.5, 0.5], ["Sc", "4h", 0, 0.1666, 0.5], ["S", "4i", 0.2169, 0, 0.6897], ["S", "8j", 0.2375, 0.3267, 0.6927]], "relaxed_in": "r²SCAN", "starting_structure": "a calculated one from the Alexandria database"}, "ground_state": {"method": "r²SCAN", "program": "our DFT code", "energy_above_hull_meV_per_atom": 8, "magnetic_order_without_4f_moments": "none"}, "notes_on_the_results": {"notes": ["The remaining notes are on the crystal's structure and ground state.", "The ground state's band edges weren't searched for again with spin–orbit coupling, so its gap with that may be too wide."]}, "run_times": {"this_property": ["Our DFT code, r²SCAN single point with band energies (12 atoms, 32 k-points, bands at 55 k-points): 24 s on 4 vCPUs (Intel Xeon).", "Our DFT code, r²SCAN single point with band energies, 5 runs (12 atoms, 32 k-points): from 11 s (bands at 78 k-points) to 21 s (bands at 261 k-points) on 16 vCPUs (Intel Xeon), summing to 81 s.", "BoltzTraP2, band interpolation and Boltzmann transport (12 atoms, 4 bands, 637 irreducible k-points): 25 s on 4 vCPUs (Intel Xeon).", "Together these used 25 vCPU-minutes."]}}